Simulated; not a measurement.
{"formula": "Li3PaU2Se6", "space_group": "C2/m", "property": "band gap", "method": {"name": "HSE06, without phonons or spin–orbit coupling", "program": "dft", "known_error": "In our tests HSE06 left no gap in two magnets that are measured to have one of about 1 eV or more."}, "notes": ["The calculation keeps the crystal's symmetry, so it could miss a gap that needs orbitals or charges to order, or atoms to pair.", "The remaining notes are on the crystal's structure and ground state.", "Few compounds of Pa have been made, so a missing competing phase is likelier than usual.", "A partly filled 5f shell has several states in r²SCAN, and a calculation can end in one that is up to 0.1 eV per atom above the lowest, with another gap and another ranking of the magnetic orders.", "The ground state's moments on protactinium and uranium are the spins alone, without the orbital moments that spin–orbit coupling brings. The real moments on protactinium and uranium, and their order, may be quite different, or they may vanish.", "r²SCAN puts the filled 5f levels of protactinium and uranium too high and the empty ones too low, which can close a gap.", "r²SCAN can give a metal moments that are too large, or that the real one lacks, and can choose the wrong order."], "structure": {"cell": {"a": 7.046, "b": 12.209, "c": 7.069, "beta": 109.42}, "sites": [["Li", "2a", 0, 0, 0], ["Li", "4g", 0, 0.3331, 0], ["Pa", "2d", 0, 0.5, 0.5], ["U", "4h", 0, 0.167, 0.5], ["Se", "4i", 0.2578, 0, 0.7607], ["Se", "8j", 0.2481, 0.1643, 0.2377]], "relaxed_in": "r²SCAN", "starting_structure": "a calculated one from the Alexandria database"}, "values": {"band_gap_eV": 0.0}, "ground_state": {"method": "r²SCAN", "program": "dft", "energy_above_hull_meV_per_atom": 25, "band_gap_eV": 0.0, "band_gap_with_spin_orbit_eV": 0.0, "magnetic_order": "antiferromagnetic"}, "run_times": {"this_property": ["HSE06 single point with band energies, 4 runs (24 atoms, 30 k-points, bands at 8 k-points, spin-polarised): 31 to 89 min each on 32 vCPUs (Intel Xeon), summing to 4.0 h.", "PBEsol+U single point, 3 runs (24 atoms, 4 k-points, spin-polarised): 45 s to 2.5 min each on 4 vCPUs (Intel Xeon), summing to 4.6 min.", "PBEsol+U search for the lowest filling of the orbitals (24 atoms, 4 k-points, spin-polarised, light settings): 4.8 min on 4 vCPUs (Intel Xeon).", "Together these used 129 vCPU-hours."]}}